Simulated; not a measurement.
{"formula": "Li3Mn2O5", "space_group": "P-1", "property": "electric field gradients and quadrupole couplings", "method": {"name": "r²SCAN+U (U = 1.7 eV on Mn)", "program": "dft", "known_error": "In our tests on 74 crystals, none a known magnet or with a U, 83 quadrupole couplings lay typically 10% from the measured ones, but small ones can be far off, and in four salts with nearly degenerate d orbitals Fe's Mössbauer splittings were mostly 1.6 to 3 times too large."}, "notes": ["The gradients are for atoms at rest. Vzz is the tensor's principal value of largest size. A coupling is the size of eQVzz/h, for the isotope's tabulated quadrupole moment Q (Stone, IAEA, INDC(NDS)-0833, 2021). A site's number counts its element's sites in the structure's order.", "The gradients are those of the magnetic state, whose order, uneven filling of the orbitals or slight distortion can give a site a gradient or an asymmetry that the structure's symmetry forbids. Where it makes a site's atoms differ, the largest is given. An NQR line leaves out the hyperfine field of that order, which would split it.", "The remaining notes are on the crystal's structure and ground state.", "In our tests on oxides, the gap in r²SCAN with a U missed measured ones by 0.5 eV on average, and was about as often too wide as too narrow.", "r²SCAN+U can choose the wrong magnetic order, or give one to a crystal that really has none."], "caution": "Some of these results are doubtful; see the notes after them.", "structure": {"cell": {"a": 5.184, "b": 5.858, "c": 6.398, "alpha": 104.52, "beta": 95.29, "gamma": 110.15}, "sites": [["Li", "1a", 0, 0, 0], ["Li", "1c", 0, 0.5, 0], ["Li", "2i", 0.214, 0.3952, 0.4016], ["Li", "2i", 0.3883, 0.7941, 0.8104], ["Mn", "2i", 0.1985, 0.8951, 0.3988], ["Mn", "2i", 0.4008, 0.2998, 0.8017], ["O", "2i", 0.1182, 0.4179, 0.7047], ["O", "2i", 0.1222, 0.9598, 0.7003], ["O", "2i", 0.3251, 0.8373, 0.1261], ["O", "2i", 0.3267, 0.36, 0.092], ["O", "2i", 0.4792, 0.2438, 0.5123]], "relaxed_in": "r²SCAN+U (U = 1.7 eV on Mn)", "starting_structure": "a calculated one from the Alexandria database"}, "values": {"sites": {"Li1": {"Vzz_1e21_V_per_m2": 0.143, "asymmetry": 0.36, "isotope": "7Li", "quadrupole_coupling_size_MHz": 0.138, "highest_NQR_line_MHz": 0.07}, "Li2": {"Vzz_1e21_V_per_m2": 0.162, "asymmetry": 0.27, "isotope": "7Li", "quadrupole_coupling_size_MHz": 0.156, "highest_NQR_line_MHz": 0.079}, "Li3": {"Vzz_1e21_V_per_m2": -0.087, "asymmetry": 0.91, "isotope": "7Li", "quadrupole_coupling_size_MHz": 0.084, "highest_NQR_line_MHz": 0.047}, "Li4": {"Vzz_1e21_V_per_m2": -0.071, "asymmetry": 0.78, "isotope": "7Li", "quadrupole_coupling_size_MHz": 0.069, "highest_NQR_line_MHz": 0.038}, "Mn1": {"Vzz_1e21_V_per_m2": -2.3, "asymmetry": 0.45, "Vzz_axis": "at 78° to its shortest bond (to O)", "isotope": "55Mn", "quadrupole_coupling_size_MHz": 18.4, "highest_NQR_line_MHz": 5.31}, "Mn2": {"Vzz_1e21_V_per_m2": -0.74, "asymmetry": 0.63, "Vzz_axis": "at 23° to its shortest bond (to O)", "isotope": "55Mn", "quadrupole_coupling_size_MHz": 5.9, "highest_NQR_line_MHz": 1.66}, "O1": {"Vzz_1e21_V_per_m2": -7.33, "asymmetry": 0.72, "isotope": "17O", "quadrupole_coupling_size_MHz": 4.54, "highest_NQR_line_MHz": 1.26}, "O2": {"Vzz_1e21_V_per_m2": -4.19, "asymmetry": 0.68, "isotope": "17O", "quadrupole_coupling_size_MHz": 2.59, "highest_NQR_line_MHz": 0.723}, "O3": {"Vzz_1e21_V_per_m2": -7.44, "asymmetry": 0.74, "isotope": "17O", "quadrupole_coupling_size_MHz": 4.61, "highest_NQR_line_MHz": 1.27}, "O4": {"Vzz_1e21_V_per_m2": -7.37, "asymmetry": 0.29, "isotope": "17O", "quadrupole_coupling_size_MHz": 4.56, "highest_NQR_line_MHz": 1.35}, "O5": {"Vzz_1e21_V_per_m2": -4.32, "asymmetry": 0.73, "isotope": "17O", "quadrupole_coupling_size_MHz": 2.67, "highest_NQR_line_MHz": 0.739}}}, "ground_state": {"method": "r²SCAN+U", "program": "dft", "energy_above_hull_meV_per_atom": 30, "magnetic_order": "antiferromagnetic"}, "notes_on_the_results": {"notes": ["By Löwdin's projections, Mn1's d orbitals hold 5.09 electrons, and dxy + dx²−y² − (dxz + dyz)/2 − dz² is −0.38, with z along the axis of Vzz; Mn2's d orbitals hold 5.00 electrons, and dxy + dx²−y² − (dxz + dyz)/2 − dz² is +0.02, with z along the axis of Vzz. These counts move charge from anions to cations, so they compare only between sites with like neighbours, and to about 0.03 electron. A positive imbalance makes Vzz more positive, but uneven p orbitals, which aren't counted, often outweigh it.", "Where the asymmetry is near 1, Vzz's sign and axis say little.", "The remaining notes are on the crystal's structure and ground state.", "The electrons with a U may settle in several states, and this is the lowest that a search found in this cell."]}, "run_times": {"this_property": ["r²SCAN+U single point with electric field gradients (40 atoms, 126 k-points, spin-polarised): 3.4 min on 16 vCPUs (Intel Xeon).", "r²SCAN+U single point (40 atoms, 126 k-points, spin-polarised): 2.4 min on 16 vCPUs (Intel Xeon).", "Together these used 92 vCPU-minutes."]}}